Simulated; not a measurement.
{"material": "A free film of hexagonal (P-3m1) La2O3 with (01-11) faces, 6 layers of cations thick, in a 2×1 cell, at its crystal's own lattice, with 3 × (HF taken up) on each face of the cell", "series": ["A free film of hexagonal (P-3m1) La2O3 with (01-11) faces, 6 layers of cations thick, in a 2×1 cell, at its crystal's own lattice, with both faces ended alike. What changes is the ending.", "A free film of hexagonal (P-3m1) La2O3 with (01-11) faces, 6 layers of cations thick, in a 2×1 cell, at its crystal's own lattice, with n × (HF taken up) on each face of the cell. What changes is the number n."], "method": "Plane-wave PAW DFT in VASP 6.6.1, with static nuclei and a 600 eV cutoff, on a neutral periodic film of La24O36F6H6 with 14 Å of vacuum and a dipole correction. It was cut from the crystal's r²SCAN+rVV10 structure (indexed on a cell of 3.927, 3.927 and 6.079 Å at 90.0°, 90.0° and 120.0°), with a face of 7.855 × 7.237 Å at 74.3°. Energies are on a 1×2 k-mesh that is shifted off Γ. Levels are on a 2×2 one with Γ, which can miss a band's edge, and so are HSE06's energies, as differences from r²SCAN+rVV10's. One-shot HSE06 is HSE06's energy and levels on r²SCAN+rVV10's orbitals, without self-consistency. There is no vibrational energy, substrate or electrode. The learned potential PET-MAD, with an electrostatic term of ours, relaxed 846 arrangements of a face on 1 cut of the crystal, with the inside held, and then 48 whole films. With its steps, r²SCAN+rVV10 relaxed 6 structures, and this is the lowest that keeps the phase. The others ended +0.05, +0.07, +0.12, +0.21 and +0.21 eV from it. No larger cell was searched, and no other phase unless the film fell into it. Its cations were cut only as they can be in the face's smallest cell. Every atom was free, with no symmetry. The other functionals' values are single points on that structure and on its crystal's. By our own marks, a film keeps its phase if at most a twentieth of its middle layers' bonds break, as few are new, and as vectors they lie within 0.35 Å of the crystal's on average. A bond that moves by over 1.2 Å counts as broken.", "known_errors": ["We have no measured energy for this sort of ending.", "The crystals' ionisation energies in HSE06, one-shot or self-consistent, against 9 from photoemission on oxides and GaN: 7% off on average (our mark is 10%), and 3 are too large in size; the changes between them are 71% off (mark 50%), and 24 of 27 go the right way. This missed our marks.", "A search with twice the effort, from another seed, found a lower form, by over 0.02 J/m², in 3 of 34 films with an ending or moved ions that keep their phase. The largest gain was 0.09 J/m², or 8% of their mean surface energy.", "The records give the forms so found, but a film with no such start may have missed as much.", "With hydrogen on the faces, the levels depend on which of several nearly tied arrangements is lowest. In 33 of our first 94 watered films with several forms, those within 0.1 eV of each other differed by over 0.5 eV in the vacuum's step, and by up to 1.9 eV, or 30% of an ionisation energy.", "In PBEsol, Quantum ESPRESSO's energies for each area differ from VASP's by 1.1% on average, in 82 of our bare films.", "On average over the 28 of our bare La2O3 films that had both, one-shot HSE06 differs from self-consistent HSE06 by 0.1% in the energy for each area, +0.13 eV (+2.4%) in the ionisation energy and +0.15 eV (+3.5%) in the gap."], "thickness_at_the_crystal's_density_nm": 1.78, "r²SCAN+rVV10_phase": "Of the 96 bonds that its middle has as cut, it has broken 0, and it has made 0 new. As vectors they lie 0.09 Å from the crystal's. The coordination there is 5.9. So it keeps its phase.", "energies": {"about": "The film's energy over that of its crystal and the gases, for the area of its two faces, so it's their mean. The cell takes up 6 HF, as free molecules at 0 K.", "surface_energy_J_per_m2": {"r²SCAN+rVV10": -0.96, "r²SCAN": -1.074, "PBEsol": -0.941, "LDA": -1.037, "one-shot HSE06": -1.042}, "the_compound's_usual_phase": "hexagonal (P-3m1)", "the_film's_energy_over_that_phase's_crystal_and_the_gases_meV_per_cation": {"r²SCAN+rVV10": -273.3, "r²SCAN": -305.5, "PBEsol": -267.7, "LDA": -295.2, "one-shot HSE06": -296.5}, "coverage": "5.48 × (HF taken up) per nm²", "energy_of_the_change_from_the_bare_film_eV": {"for": "each (HF taken up)", "r²SCAN+rVV10": -2.154, "r²SCAN": -2.077, "PBEsol": -1.891, "LDA": -2.154, "one-shot HSE06": -1.953, "methods_agree_on_the_sign": "yes"}}, "r²SCAN+rVV10_stress": {"about": "The film's stress beyond its crystal's, as the mean of its two faces. It's positive where a face would shrink, and x is along the cell's first axis.", "surface_stress_N_per_m": {"xx": 1.33, "yy": 1.03, "xy": 0.19}}, "levels_eV": {"the_top's_vacuum_over_the_bottom's": {"r²SCAN+rVV10": 0.01, "r²SCAN": 0.01, "PBEsol": 0.01, "LDA": 0.01}, "about_the_edges": "Against the vacuum beside each face. The film's own edges are its last filled and first empty levels, wherever in the film they lie. The crystal's edges are those of the bulk, placed by the mean potential at the middle layers' cations, so they leave out surface states and confinement.", "the_film's_own_edges": {"r²SCAN+rVV10": {"top": {"ionisation_energy": 5.72, "electron_affinity": 1.47}, "bottom": {"ionisation_energy": 5.72, "electron_affinity": 1.46}, "gap": 4.25}, "one-shot HSE06": {"top": {"ionisation_energy": 6.43, "electron_affinity": 0.96}, "bottom": {"ionisation_energy": 6.43, "electron_affinity": 0.95}, "gap": 5.48}}, "the_crystal's_edges": {"r²SCAN+rVV10": {"top": {"ionisation_energy": 5.75, "electron_affinity": 1.5}, "bottom": {"ionisation_energy": 5.74, "electron_affinity": 1.49}, "gap": 4.25}, "one-shot HSE06": {"top": {"ionisation_energy": 6.46, "electron_affinity": 0.97}, "bottom": {"ionisation_energy": 6.46, "electron_affinity": 0.96}, "gap": 5.5}}, "change_in_the_crystal's_ionisation_energy_from_the_bare_film_as_the_faces'_mean": {"r²SCAN+rVV10": 0.48, "one-shot HSE06": 0.49, "methods_agree_on_the_sign": "yes"}}, "r²SCAN+rVV10_structure": {"about": "Coordinations are Hoppe's effective ones, with their weighted bond lengths. An anion's charge is Bader's, with its hydrogens'. A face's anions are those down to 1.2 Å under its outer layer of cations.", "space_group_within_0.05_A": "P-1", "its_cut_leaves_two_like_faces": true, "the_crystal": {"coordination": 6.0, "bond_A": 2.45, "bader_charge_e": 2.08, "anions": ["4 O on 4 cations at 2.38 Å, -1.36 e", "2 O on 6 cations at 2.71 Å, -1.43 e"]}, "layers_of_cations_from_the_top": {"coordination": [6.2, 6.0, 5.9, 5.9, 6.0, 6.2], "bond_A": [2.448, 2.447, 2.452, 2.452, 2.447, 2.448], "bader_charge_e": [2.16, 2.09, 2.08, 2.08, 2.09, 2.16]}, "spacings_between_them_A": [3.052, 3.021, 2.954, 3.021, 3.053], "their_changes_from_the_crystal's_percent": [2.8, 1.8, -0.5, 1.8, 2.9], "each_face's_anions_and_any_foreign_ones_inside": {"top": ["1 F on 2 cations at 2.39 Å, -0.81 e", "1 F on 3 cations at 2.50 Å, -0.83 e", "1 F on 5 cations at 2.73 Å, -0.84 e", "1 O on 3 cations at 2.29 Å, -1.33 e", "2 O on 4 cations at 2.40 Å, -1.36 e", "1 O on 5 cations at 2.59 Å, -1.38 e", "1 OH on 2 cations at 2.52 Å, -0.74 e", "1 OH2 on 2 cations at 2.78 Å, -0.01 e"], "bottom": ["1 F on 2 cations at 2.39 Å, -0.81 e", "1 F on 3 cations at 2.50 Å, -0.83 e", "1 F on 5 cations at 2.73 Å, -0.84 e", "1 O on 3 cations at 2.29 Å, -1.33 e", "2 O on 4 cations at 2.40 Å, -1.36 e", "1 O on 5 cations at 2.59 Å, -1.38 e", "1 OH on 2 cations at 2.52 Å, -0.74 e", "1 OH2 on 2 cations at 2.78 Å, -0.01 e"]}, "cell_A": [[7.855, 0.0, 0.0], [1.964, 6.965, 0.0], [0.0, 0.0, 34.2]], "fractional_positions": {"H": "0.1995 0.2502 0.7956; 0.4820 0.5658 0.7822; 0.2364 0.4438 0.7809; 0.4969 0.6092 0.2191; 0.2515 0.4872 0.2178; 0.5336 0.8028 0.2044", "O": "0.1769 0.3409 0.7744; 0.3720 0.5733 0.7689; 0.9953 0.0325 0.7463; 0.0962 0.6251 0.7086; 0.7014 0.1944 0.6965; 0.2032 0.1837 0.6923; 0.7892 0.8215 0.6602; 0.2968 0.8163 0.6573; 0.4068 0.3802 0.6369; 0.8989 0.3851 0.6320; 0.0042 0.9612 0.6039; 0.5106 0.9658 0.6028; 0.1089 0.5658 0.5708; 0.6039 0.5703 0.5703; 0.2106 0.1440 0.5422; 0.7131 0.1477 0.5409; 0.8192 0.7136 0.5170; 0.3202 0.7151 0.5166; 0.4129 0.3380 0.4835; 0.9141 0.3394 0.4829; 0.0205 0.9051 0.4590; 0.5224 0.9092 0.4579; 0.1296 0.4824 0.4297; 0.6240 0.4873 0.4292; 0.2228 0.0871 0.3972; 0.7290 0.0919 0.3961; 0.8343 0.6678 0.3683; 0.3265 0.6727 0.3630; 0.4366 0.2366 0.3427; 0.9441 0.2315 0.3399; 0.5304 0.8691 0.3077; 0.0317 0.8585 0.3035; 0.6373 0.4277 0.2914; 0.7380 0.0204 0.2537; 0.3614 0.4798 0.2311; 0.5563 0.7121 0.2256", "F": "0.8054 0.5872 0.7655; 0.4931 0.0231 0.7466; 0.5859 0.6106 0.7063; 0.1472 0.4424 0.2937; 0.2403 0.0298 0.2535; 0.9278 0.4653 0.2344", "La": "0.8016 0.8667 0.7276; 0.2675 0.8615 0.7255; 0.9255 0.3396 0.7189; 0.4048 0.3468 0.7111; 0.0818 0.6505 0.6385; 0.5874 0.6552 0.6359; 0.7187 0.1259 0.6274; 0.2171 0.1189 0.6243; 0.8964 0.4059 0.5506; 0.3972 0.4062 0.5501; 0.0277 0.8768 0.5365; 0.5296 0.8804 0.5357; 0.2038 0.1725 0.4643; 0.7053 0.1763 0.4636; 0.3359 0.6468 0.4500; 0.8369 0.6470 0.4494; 0.5162 0.9341 0.3757; 0.0145 0.9271 0.3727; 0.1459 0.3977 0.3641; 0.6515 0.4026 0.3616; 0.3285 0.7061 0.2890; 0.8078 0.7133 0.2810; 0.4659 0.1915 0.2745; 0.9317 0.1862 0.2725"}}, "run_times": ["a crystal's r²SCAN+rVV10 relaxation in VASP, with steps from PET-MAD (5 atoms): 461 s on 8 vCPUs (AMD EPYC).", "a search of the faces with the learned potential PET-MAD, 5 runs (30 to 72 atoms): 106 to 785 s each on 16 vCPUs (AMD EPYC, Intel Xeon).", "a film's r²SCAN+rVV10 relaxation in VASP, with steps from PET-MAD, 2 runs (30 to 72 atoms): 1,493 to 1,610 s each on 16 vCPUs (AMD EPYC).", "a film's r²SCAN+rVV10 relaxation in VASP, with steps from PET-MAD, 10 runs (72 atoms): 961 to 4,141 s each on 32 vCPUs (AMD EPYC, Intel Xeon).", "relaxations with the learned potential PET-MAD (72 atoms): 50 s on 8 vCPUs (Intel Xeon).", "a film's single points in VASP, in r²SCAN+rVV10, r²SCAN, PBEsol and the LDA, with Bader's charges by critic2 (72 atoms): 1,769 s on 32 vCPUs (AMD EPYC).", "a film's one-shot HSE06 single point in VASP, after one in r²SCAN+rVV10 (72 atoms): 2,115 s on 32 vCPUs (AMD EPYC).", "a crystal's single points in VASP, in r²SCAN+rVV10, r²SCAN, PBEsol and the LDA, with Bader's charges by critic2, 3 runs (5 to 10 atoms): 144 to 205 s each on 8 vCPUs (AMD EPYC, Intel Xeon).", "a crystal's one-shot HSE06 single point in VASP, after one in r²SCAN+rVV10, 3 runs (5 to 10 atoms): 117 to 277 s each on 8 vCPUs (AMD EPYC).", "a film's single points in VASP, in r²SCAN+rVV10, r²SCAN, PBEsol and the LDA, with Bader's charges by critic2 (30 atoms): 619 s on 16 vCPUs (Intel Xeon).", "a film's one-shot HSE06 single point in VASP, after one in r²SCAN+rVV10 (30 atoms): 943 s on 16 vCPUs (AMD EPYC).", "a film's HSE06 single point in VASP, after one in r²SCAN+rVV10 (30 atoms): 4,496 s on 32 vCPUs (AMD EPYC).", "a crystal's HSE06 single point in VASP, after one in r²SCAN+rVV10 (5 atoms): 1,237 s on 16 vCPUs (AMD EPYC).", "a molecule's r²SCAN+rVV10 relaxation in VASP, and its single points in the other functionals (2 atoms): 496 s on 16 vCPUs (AMD EPYC)."]}